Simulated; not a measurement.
{"formula": "Ag2SO4", "space_group": "Fddd", "property": "pair of antisites", "of": {"defect": "O and S on each other's sites", "ends_as": "another defect, in which an exchanged atom lies far from the site that it was given", "charge": 0}, "method": {"name": "r²SCAN supercell, relaxed in a fixed cell", "program": "dft", "known_error": "It wasn't checked against measurement; in our tests larger cells changed it by up to 0.52 eV, and may change it by more where the two atoms aren't neighbours or leave their sites."}, "notes": ["Two nearby atoms of unlike elements, from among O and S, were exchanged in a supercell of 84 atoms that repeats every 10.5 Å, and all atoms were relaxed in the fixed cell.", "Only the neutral defect was calculated, though in a crystal with a gap a charged one may cost less.", "The remaining notes are on the crystal's structure and ground state.", "r²SCAN puts Cu's and Ag's filled d levels too high, so such a compound's gap is typically 0.8 to 1.5 eV too narrow, and can close."], "caution": "Some of these results are doubtful; see the notes after them.", "structure": {"origin_choice": 2, "cell": {"a": 5.573, "b": 10.963, "c": 12.541}, "sites": [["Ag", "16f", 0.125, 0.4263, 0.125], ["S", "8a", 0.125, 0.125, 0.125], ["O", "32h", 0.0267, 0.2955, 0.4436]], "relaxed_in": "r²SCAN", "starting_structure": "a measured one from the Crystallography Open Database"}, "values": {"energy_to_exchange_two_nearby_atoms_eV": 9.73}, "ground_state": {"method": "r²SCAN", "program": "dft", "energy_above_hull_meV_per_atom": 0, "magnetic_order": "none"}, "notes_on_the_results": {"notes": ["The pair is O–S (1.49 Å), whose exchange takes 9.73 eV.", "The exchanged O ends 1.5 Å from the site that it was given, so the energy is that of what the swap turns into, and not of a plain pair of antisites. The distances that shorten by 0.4 Å or more, to under 3.6 Å, are 1 Ag–S from 3.72 to 2.39 Å, 1 Ag–O from 2.49 to 2.01 Å, 1 Ag–O from 3.50 to 2.26 Å, 1 Ag–Ag from 3.79 to 3.20 Å, 2 Ag–Ag from 4.37 to 3.31 Å, 1 Ag–Ag from 3.79 to 3.33 Å and 25 more, which may include new bonds. In all, 3 Ag and 4 O move by 0.6 to 1.6 Å.", "The crystal's gap in r²SCAN is 1.69 eV, and the swap leaves 4.0 empty states in it, about 0.6 eV above the valence band (from 0.3 to 0.8 eV in this cell).", "A learned potential (PET-OMat) gave DFT its first guess, and found no other low minimum by pushing the atoms around this pair, leaving aside any in which it goes back. The relaxation kept any symmetry that the pair has, which may be all that stops its atoms from going back.", "The remaining notes are on the crystal's structure and ground state.", "Its cell's b ends 7% longer than in the measured structure from which it began, which is beyond the usual error."]}, "run_times": {"this_property": ["The learned potential PET-OMat, relaxations of a supercell with an antisite pair (84 atoms, 1 defect position): 4.8 min on 16 vCPUs (AMD EPYC).", "r²SCAN relaxation in a fixed cell, 3 runs (84 atoms, 8 k-points): from 71 s (10 steps) to 1.8 min (spin-polarised, 6 steps) on 16 vCPUs (AMD EPYC), summing to 4.3 min.", "r²SCAN single point, 3 runs (84 atoms, spin-polarised): from 65 s (8 k-points) to 1.8 min (16 k-points) on 16 vCPUs (AMD EPYC), summing to 4.1 min.", "r²SCAN single point, 2 runs (14 atoms): 8 s (48 k-points) and 8 s (96 k-points) on 4 vCPUs (AMD EPYC).", "Together these used 3.6 vCPU-hours.", "Its runs, timed or not, include those on the perfect crystal."]}}